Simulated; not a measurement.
{"formula": "CsAuBr3", "space_group": "I4/mmm", "property": "relaxed structure and ground state", "method": {"name": "r²SCAN+rVV10", "program": "dft", "spin_orbit_shift_from": {"band gap": "r²SCAN+rVV10+SOC", "formation energy": "r²SCAN+rVV10+SOC"}, "in_general": "The crystal is relaxed with density functional theory in a plane-wave PAW code, using r²SCAN+rVV10, with spin. That is r²SCAN, a meta-GGA functional, with the nonlocal rVV10 term for dispersion forces. DFT starts from a learned potential's guess (PET-MAD or PET-OMat) where that lies near the starting structure, and from the starting structure too where the guess goes far. A few collinear magnetic orders are tried wherever a moment survives, and the relaxation keeps the starting symmetry unless such an order lowers it. All this is at 0 K, for perfectly ordered crystals, without zero-point energy, spin–orbit coupling or a Hubbard U."}, "structure": {"cell": {"a": 7.677, "c": 11.26}, "sites": [["Cs", "4d", 0, 0.5, 0.25], ["Au", "2a", 0, 0, 0], ["Au", "2b", 0, 0, 0.5], ["Br", "4e", 0, 0, 0.2174], ["Br", "8h", 0.2704, 0.2704, 0]], "relaxed_in": "r²SCAN+rVV10", "starting_structure": "a calculated one from the Materials Project", "before_relaxation": {"space_group": "I4/mmm", "cell": {"a": 7.81, "c": 11.461}, "sites": [["Cs", "4d", 0, 0.5, 0.25], ["Au", "2a", 0, 0, 0], ["Au", "2b", 0, 0, 0.5], ["Br", "4e", 0, 0, 0.2131], ["Br", "8h", 0.2746, 0.2746, 0]]}}, "values": {"volume_Å3_per_atom": 33.19, "density_g_per_cm3": 5.7, "formation_energy_eV_per_atom": -1.028, "cohesive_energy_eV_per_atom": 2.83, "band_gap_eV": 0.42, "least_direct_gap_eV": 0.46, "formation_energy_with_spin_orbit_eV_per_atom": -1.021, "band_gap_with_spin_orbit_eV": 0.4, "magnetic_order": "none"}, "notes_on_the_results": {"notes": ["Relaxed CsAuBr₃: space group I4/mmm, 10 atoms in the primitive cell, 33.19 Å³ per atom, 5.70 g/cm³", "Neighbours: Cs has 12 Br (4 at 3.86 and 8 at 3.92 Å) [CsBr₁₂ cuboctahedron]. Au1 has 6 Br (2 at 2.45 and 4 at 2.94 Å, the nearest two 180° apart). Au2 has 6 Br (4 at 2.49 and 2 at 3.18 Å) [AuBr₄ square]. Br1 has 2 Au at 2.45 and 3.18 Å (180° apart) and 4 Cs at 3.86 Å. Br2 has 2 Au at 2.49 and 2.94 Å (180° apart) and 4 Cs at 3.92 Å.", "Formation energy: −1.028 eV per atom, from bcc Cs (space group Im-3m), fcc Au (space group Fm-3m) and solid Br₂ (space group Cmce).", "Magnetism: no moments survive from a start with parallel spins.", "Band gap (r²SCAN+rVV10): 0.42 eV, indirect, from a point near k = (0.4, 0, 0) to a point near k = (0.49, 0, 0.08). At their nearest, the two edges' k-points lie 0.09 Å⁻¹ apart. The least direct gap is 0.46 eV, at a point near k = (0.45, 0, 0.03). Here k is in the reciprocal axes of the conventional cell.", "Band gap in r²SCAN+rVV10, with spin–orbit coupling: 0.40 eV, against 0.42 eV without it. With it the least direct gap is 0.45 eV.", "In r²SCAN+rVV10 the coupling raises the formation energy by 0.007 eV per atom, to −1.021."]}, "run_times": {"this_calculation": ["r²SCAN+rVV10 single point, 4 runs (10 atoms): from 7 s (3×3×3 k-mesh, spin-polarised) to 11 s (128 k-points) on 4 vCPUs (AMD EPYC), summing to 34 s.", "r²SCAN+rVV10 relaxation (10 atoms, 3×3×3 k-mesh, 6 steps): 15 s on 4 vCPUs (AMD EPYC).", "r²SCAN+rVV10 relaxation (10 atoms, 75 k-points, 4 steps): 8 s on 16 vCPUs (AMD EPYC).", "r²SCAN+rVV10 single point with band energies (10 atoms, 75 k-points, bands at 60 k-points): 8 s on 16 vCPUs (AMD EPYC).", "r²SCAN+rVV10 single point with band energies, 3 runs (10 atoms, 75 k-points): from 8 s (bands at 11 k-points) to 12 s (bands at 33 k-points) on 4 vCPUs (AMD EPYC), summing to 31 s.", "r²SCAN+rVV10+SOC single point with band energies (10 atoms, 75 k-points, bands at 12 k-points): 9 s on 16 vCPUs (AMD EPYC).", "Together these used 12 vCPU-minutes."]}}